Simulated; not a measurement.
{"formula": "Pt2Si3", "space_group": "P6_3/mmc", "property": "surface energy and work function", "of": {"face": "(1 0 -1 2)", "termination": "Pt, with Si at 0.43 Å beneath it as cut"}, "method": {"name": "r²SCAN on a slab", "program": "dft"}, "notes": ["The cut breaks 18.6 Pt–Si (2.42 to 2.63 Å) and 3.7 Pt–Pt (2.72 Å) bonds per nm², for the two new faces together.", "The slab is bare and stoichiometric. A learned potential (PET-OMat) chose its cut and starting positions, from which r²SCAN relaxed it.", "The values leave out spin–orbit coupling."], "caution": "Some of these results are doubtful; see the notes after them.", "structure": {"cell": {"a": 3.91, "c": 12.011}, "sites": [["Pt", "4f", "1/3", "2/3", 0.1369], ["Si", "2b", 0, 0, 0.25], ["Si", "4f", "1/3", "2/3", 0.5648]], "relaxed_in": "r²SCAN", "starting_structure": "a calculated one from the Materials Project", "slab": {"atoms": 40, "thickness_A": 11.8, "surface_cell": {"a": 3.91, "b": 13.79, "gamma": 90.0}}}, "values": {"surface_energy_J_per_m2": null, "work_function_eV": null}, "ground_state": {"method": "r²SCAN", "program": "dft", "energy_above_hull_meV_per_atom": 17, "magnetic_order": "none"}, "notes_on_the_results": {"notes": ["More than 3.5 Å below the face, neighbouring atoms move 0.5 Å against each other as the slab relaxes, so it may no longer be a piece of this crystal. So its figures are unreliable, and none is given as a value."], "on_the_method": {"known_error": "None applies, since it gives no value."}}, "run_times": {"this_property": ["The learned potential PET-OMat, first guess at the structure, which DFT may not use (10 atoms): 13 s on 4 vCPUs (AMD EPYC).", "The learned potential PET-OMat, screening and relaxations of candidate slabs, 3 runs (at most 112 atoms): from 17 s (1 face) to 6.0 min (15 faces) on 16 vCPUs (AMD EPYC), summing to 7.3 min.", "r²SCAN relaxation in a fixed cell, 4 runs (cell with vacuum): from 6 s (10 atoms, 100 k-points, 4 steps) to 2.0 min (40 atoms, 30 k-points, 7 steps) on 16 vCPUs (AMD EPYC), summing to 4.9 min.", "r²SCAN single point, 4 runs: from 16 s (20 atoms, 672 k-points) to 46 s (40 atoms, 56 k-points, cell with vacuum) on 16 vCPUs (AMD EPYC), summing to 1.9 min.", "r²SCAN single point, 4 runs (10 atoms): from 16 s (196 k-points, cell with vacuum) to 2.9 min (1,232 k-points) on 4 vCPUs (AMD EPYC), summing to 5.6 min.", "Together these used 4.1 vCPU-hours.", "These runs were for 4 cuts of its faces together."]}}